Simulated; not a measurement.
{"formula": "Hf3N4", "space_group": "I-43d", "property": "the elastic constants, and the bulk, shear and Young's moduli, in HSE06", "method": {"name": "small strains in HSE06, starting from the crystal as relaxed in HSE06", "program": "dft", "run_in": "HSE06", "as_run": ["The DFT code strained the relaxed crystal in HSE06. Its stresses are corrected for a coarse k-mesh by runs of r²SCAN."], "in_general": "The crystal is relaxed in HSE06, with D3 dispersion if its ground state is in HSE06+D3 or has layers, chains or molecules, and strained slightly along each independent direction, in its magnetic order. Each cell's atoms are relaxed on a coarse k-mesh, and r²SCAN's change of stress on a fine one corrects for that, except in magnetic, correlated or nearly gapless insulators. The moduli are Hill's means at 0 K. The DFT code relaxes the crystal and each strained cell's atoms, and gives the stresses. Our own scripts combine them and fit the constants."}, "notes": ["The DFT code strained the relaxed crystal in HSE06. Its stresses are corrected for a coarse k-mesh by runs of r²SCAN."], "values": {"bulk_modulus_in_HSE06_in_GPa": 225, "shear_modulus_in_HSE06_in_GPa": 129, "Young's_modulus_in_HSE06_in_GPa": 326}, "structure": {"cell": {"a": 6.697}, "sites": [["Hf", "12a", 0.375, 0, 0.25], ["N", "16c", 0.0657, 0.0657, 0.0657]], "relaxed_in": "HSE06", "starting_structure": "a measured one from the Crystallography Open Database"}, "notes_on_the_results": {"notes": ["Elastic constants in GPa (atoms relaxed under strains of about 1%): C₁₁ = 420, C₁₂ = 127, C₄₄ = 119.", "A polycrystal, by Hill's mean: bulk modulus 225 GPa, shear modulus 129 GPa, Young's modulus 326 GPa, Poisson's ratio 0.26.", "Held at the hybrid's lattice and not its own, and with its atoms relaxed, r²SCAN gives a bulk modulus of 225 GPa and a shear modulus of 122 GPa."]}, "run_times": {"this_calculation": ["r²SCAN relaxation in a fixed cell for the elastic constants (14 atoms, 5×5×5 k-mesh, 3 steps): 11 s on 4 vCPUs (Intel Xeon).", "r²SCAN relaxation in a fixed cell for the elastic constants, 2 runs (14 atoms, 5×5×5 k-mesh, 5 steps): 17 to 31 s each on 16 vCPUs.", "HSE06 relaxation in a fixed cell for the elastic constants, 2 runs (14 atoms, 32 k-points, 3 steps): 17 to 36 s each on 16 vCPUs.", "r²SCAN single point for the elastic constants, 4 runs (14 atoms): from 6 s (32 k-points) to 13 s (5×5×5 k-mesh) on 4 vCPUs (Intel Xeon), summing to 38 s.", "Together these used 30 vCPU-minutes."]}}